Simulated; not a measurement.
{"formula": "MnAuZn2", "space_group": "I-4m2", "property": "relaxed structure and formation energy", "method": {"name": "r²SCAN", "program": "our DFT code", "known_error": "On magnetic metals in our tests, it missed measured formation enthalpies by 0.08 eV per atom and volumes by 2% on average. Its competing phases and elements may have used any of our builds. Put on one zero, their energies agreed within 0.13 meV per atom in nine of ten, but about one magnetic run in fifty ended in another state."}, "notes": ["A learned potential took the relaxation's first steps, and DFT finished it. No distortion of lower symmetry was looked for, except any that an order of spins or orbitals brings, so the crystal may be unstable against one.", "The values with spin–orbit coupling rest on a further run, with no atom moved and the spins started along c. All the others leave it out. In our tests on six compounds, our DFT code and VASP differed by 0.01 eV per atom on average in the coupling's effect on the formation energy.", "The hull is built from a list of measured and predicted phases of these elements, in the same method. Most of those were relaxed by a learned potential and then loosely by DFT, which in a few left the potential's cell as it was.", "In our tests the cohesive energies of 22 transition metals missed by 0.4 eV per atom on average, and a compound carries its elements' errors in proportion.", "The states at the Fermi level are averaged over about 0.1 eV.", "A label such as Zn1 counts that element's sites, in the structure's order.", "The formation energy is relative to antiferromagnetic δ-Mn (lower in r²SCAN than its usual form), fcc Au and hcp Zn.", "Our list of phases has no other structure of this formula, so none was compared.", "r²SCAN can give a metal moments that are too large, or that the real one lacks, and can choose the wrong order."], "values": {"formation_energy_eV_per_atom": -0.193, "energy_above_hull_meV_per_atom": 33, "cohesive_energy_eV_per_atom": 2.59, "band_gap_eV": 0.0, "states_at_fermi_level_per_eV_per_atom": 0.36, "unenhanced_sommerfeld_coefficient_mJ_per_K2_per_mol_of_atoms": 0.84, "density_g_per_cm3": 10.55, "volume_Å3_per_atom": 15.05, "magnetic_order": "ferromagnetic", "kind_of_order_is_decided_in_this_method": true, "net_moment_μB_per_formula_unit": 4.03, "formation_energy_with_spin_orbit_eV_per_atom": -0.208, "band_gap_with_spin_orbit_eV": 0.0, "states_at_fermi_level_with_spin_orbit_per_eV_per_atom": 0.34, "dimensions_of_bonding": 3, "is_polar": false, "nearest_neighbours_Å": {"Au–Zn": 2.73, "Mn–Au": 2.73, "Mn–Zn": 2.73}, "neighbours": {"Mn": "4 Au at 2.73 Å and 8 Zn (4 at 2.73 and 4 at 2.86 Å) [cuboctahedron]", "Au": "4 Mn at 2.73 Å and 8 Zn (4 at 2.73 and 4 at 2.86 Å) [cuboctahedron]", "Zn1": "4 Au at 2.73 Å, 4 Zn at 2.73 Å and 4 Mn at 2.86 Å [cuboctahedron]", "Zn2": "4 Mn at 2.73 Å, 4 Zn at 2.73 Å and 4 Au at 2.86 Å [cuboctahedron]"}, "lowest_mixture_of_other_formulas": [{"formula": "AuZn3", "space_group": "Pm-3n", "share_of_atoms": 0.556, "formation_energy_eV_per_atom": -0.18, "structure_is_from": "the Materials Project"}, {"formula": "Mn2Au", "space_group": "I4/mmm", "share_of_atoms": 0.333, "formation_energy_eV_per_atom": -0.344, "structure_is_from": "the Materials Project"}, {"formula": "MnZn3", "space_group": "Pm-3m", "share_of_atoms": 0.111, "formation_energy_eV_per_atom": -0.101, "structure_is_from": "the Materials Project"}], "energy_above_that_mixture_meV_per_atom": 33}, "structure": {"cell": {"a": 4.049, "c": 7.344}, "sites": [["Mn", "2a", 0, 0, 0], ["Au", "2c", 0, 0.5, 0.25], ["Zn", "2b", 0, 0, 0.5], ["Zn", "2d", 0, 0.5, 0.75]], "relaxed_in": "r²SCAN", "before_relaxation": {"source": "a calculated one from the Alexandria database", "space_group": "I-4m2", "cell": {"a": 4.13, "c": 7.183}, "sites": [["Mn", "2a", 0, 0, 0], ["Au", "2c", 0, 0.5, 0.25], ["Zn", "2b", 0, 0, 0.5], ["Zn", "2d", 0, 0.5, 0.75]]}}, "run_times": {"relaxation_and_ground_state": ["The learned potential PET-OMat, first guess at the structure, which DFT may not use (4 atoms): 16 s on 4 vCPUs (AMD EPYC).", "Our DFT code, r²SCAN single point, 8 runs (spin-polarised): from 7 s (4 atoms, 576 k-points, light settings) to 61 s (16 atoms, 144 k-points, light settings) on 4 vCPUs (Intel Xeon), summing to 2.9 min.", "Our DFT code, r²SCAN single point, 5 runs (spin-polarised): from 18 s (16 atoms, 180 k-points, light settings) to 2.0 min (16 atoms, 864 k-points) on 16 vCPUs, summing to 4.0 min.", "Our DFT code, r²SCAN relaxation (4 atoms, 600 k-points, spin-polarised, 5 steps): 33 s on 4 vCPUs (Intel Xeon).", "Our DFT code, r²SCAN relaxation, 9 runs (spin-polarised): from 16 s (4 atoms, 3,456 k-points, 6 steps) to 2.9 min (16 atoms, 864 k-points, 7 steps) on 16 vCPUs, summing to 8.4 min.", "Our DFT code, r²SCAN single point with band energies (4 atoms, 3,456 k-points, bands at 301 k-points, spin-polarised): 22 s on 16 vCPUs (Intel Xeon).", "Our DFT code, r²SCAN single point with density of states (4 atoms, 14×14×14 k-mesh, spin-polarised): 25 s on 16 vCPUs (Intel Xeon).", "Our DFT code, r²SCAN+SOC single point with density of states (4 atoms, 14×14×14 k-mesh): 31 s on 16 vCPUs (Intel Xeon).", "Together these used 3.9 vCPU-hours."]}}